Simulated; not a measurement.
{"formula": "Cs2Cu2PaS4", "space_group": "C2/m", "property": "orbital make-up of the electronic states", "method": {"name": "r²SCAN+rVV10, with Löwdin's projections of the states", "program": "our DFT code", "known_error": "In our tests on 61 crystals, our DFT code and VASP agreed within 0.05 eV on a centre and 1 point on a share nine times in ten, but another choice of orbitals often changes a share by 10 to 60% of itself, and typically moves a centre by 0.1 eV, or by 0.3 for an early metal's d and 0.7 for a metal's p."}, "notes": ["Our DFT code projects the states on free atoms' orbitals, made orthogonal by Löwdin's method, and our own script averages over energy, so counts and shares are approximate.", "A shell's centre is the mean energy of the middle 80% of its filled states, over all its element's atoms, and its marks are the means around their 10% and 90% points. Its count includes its share of the bonds, so a formally empty shell has one too.", "Energies are from the valence-band top, and states are counted down to −12 eV, or −17 for Cs 5p, Pa 6d and S 3p. A shell may have gaps between its marks, so its centre is a mean and needn't be a level. Weight in a distant band can pull a mark far out, and the centre too.", "In reality the 5f states of Pa are much changed by spin–orbit coupling and by correlation, which are left out, so their figures are only a rough guide.", "The shares of the highest filled and the lowest empty state are means over any states that are degenerate with them. Those within 0.3 eV can differ, since a flatter band nearby can outweigh that state.", "The rest of the states lies in shells that aren't named, such as most elements' outer s, or in no orbital, as between the atoms. Most metals' empty p shells aren't projected on, so their neighbours' counts and shares take in part of that weight.", "The empty d shell of Cs isn't projected on, so the other atoms' shares take in part of that weight.", "The d shell of Pa is wide enough to take in part of the neighbours' states, so its weight in the filled states can be too high.", "These states are calculated without spin–orbit coupling, which would split Cs 5p.", "The remaining notes are on the crystal's structure and ground state.", "Few compounds of Pa have been made, so a missing competing phase is likelier than usual.", "A partly filled 5f shell has several states in r²SCAN, and a calculation can end in one that is up to 0.1 eV per atom above the lowest, with another gap and another ranking of the magnetic orders.", "r²SCAN puts the filled 5f levels of protactinium too high and the empty ones too low, so the real gap may be much wider than r²SCAN's.", "The ground state's two gaps alone don't show whether spin–orbit coupling has inverted the bands.", "r²SCAN+rVV10 can choose the wrong magnetic order, or give one to a crystal that really has none."], "caution": "The crystal's structure or ground state is in some doubt; see the notes after the results.", "values": {"filled_shells": {"Cs 5p": {"electrons_per_atom": 5.9, "centre_eV": -10.38, "lower_mark_eV": -11.0, "upper_mark_eV": -9.7}, "Cu 3d": {"electrons_per_atom": 9.7, "centre_eV": -3.29, "lower_mark_eV": -5.0, "upper_mark_eV": -2.0}, "Pa 6d": {"electrons_per_atom": 2.7, "centre_eV": null, "lower_mark_eV": null, "upper_mark_eV": -1.6}, "Pa 5f": {"electrons_per_atom": 1.8, "centre_eV": -2.05, "lower_mark_eV": -4.8, "upper_mark_eV": -0.5}, "S 3p": {"electrons_per_atom": 4.8, "centre_eV": -4.45, "lower_mark_eV": -6.1, "upper_mark_eV": -2.2}}, "shares_within_0.3_eV_of_the_valence_band_top_percent": {"Pa 6d": 50, "Pa 5f": 25, "S 3p": 11, "Cu 3d": 2, "the rest": 13}, "shares_within_0.3_eV_of_the_conduction_band_bottom_percent": {"Pa 5f": 90, "S 3p": 3, "Pa 6d": 2, "Cu 3d": 1, "the rest": 4}, "shares_of_the_highest_filled_state_percent": {"Pa 6d": 65, "S 3p": 13, "Cu 3d": 4, "Pa 5f": 2, "the rest": 17}, "shares_of_the_lowest_empty_state_percent": {"Pa 5f": 89, "S 3p": 3, "Cu 3d": 1, "the rest": 6}}, "structure": {"cell": {"a": 14.501, "b": 3.926, "c": 8.135, "beta": 108.2}, "sites": [["Cs", "4i", 0.1393, 0, 0.5575], ["Cu", "4i", 0.3215, 0, 0.0197], ["Pa", "2a", 0, 0, 0], ["S", "4i", 0.1951, 0, 0.1497], ["S", "4i", 0.4755, 0, 0.221]], "relaxed_in": "r²SCAN+rVV10", "starting_structure": "a calculated one from the Alexandria database"}, "ground_state": {"method": "r²SCAN+rVV10", "program": "our DFT code", "energy_above_hull_meV_per_atom": 0, "magnetic_order": "antiferromagnetic"}, "notes_on_the_results": {"notes": ["Part of Pa 6d lies far down, among the s bands, which pull its lower mark down to −14.2 eV, and can pull its centre too, which comes out at −5.78 eV, so neither is given as a value.", "The highest energy at which Cs 5p holds most of the states is −9.74 eV, and the next band begins 2.85 eV above that.", "The remaining notes are on the crystal's structure and ground state.", "The ground state's moments on protactinium are the spins alone, without the orbital moments that spin–orbit coupling brings. The real moments on protactinium, and their order, may be quite different, or they may vanish."]}, "run_times": {"this_property": ["Our DFT code, r²SCAN+rVV10 single point with density of states (18 atoms, 8×8×8 k-mesh, 15×15×15 k-mesh for the density of states, spin-polarised): 15 min on 16 vCPUs (Intel Xeon)."]}}